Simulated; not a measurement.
{"fragment": "CH3C(CH2)NCCH3", "formula": "C5H8N", "face": "θ-CuAl₂(101)", "about": "Part of a network of reactions for the thermal atomic layer deposition of CuAl2 on itself. The slab was cut from the crystal at rev-vdW-DF2's lattice (a = 6.044, c = 4.870 Å), and is 6.3 Å thick, with its lowest 42% of atoms held and Al and Cu outermost. In rev-vdW-DF2 its surface energy is 20% above that of the lowest face that was tried, (001), at chemical potentials midway between those of the film's equilibria with its two neighbouring solids. In rev-vdW-DF2's tests of this slab with Cl, CO and an adatom, a finer k-mesh than the energies' moved an energy of adsorption by up to 0.03 eV (2.5%), a wider cell (where the site was the same) by 0.01 eV (1.1%), and more held layers by 0.11 eV (10.4%), where the percentages are of those energies' mean size. By rev-vdW-DF2's static energies this ending would take up more Al even at the film's Al-poor limit, so a lone fragment here binds to a face that would probably be partly covered. The film is taken to be this form of the crystal, though it may grow in another, or be amorphous.", "method": "Plane-wave PAW DFT. rev-vdW-DF2 made the structures and vibrations, from starts that learned potentials proposed, and r²SCAN+rVV10, optB88-vdW and RPBE are single points on those structures. optB88-vdW is close kin to rev-vdW-DF2, so their agreement shows little, and RPBE has no dispersion, so it binds large fragments too weakly. A star marks what is adsorbed. Each fragment is alone in its cell on a clean face, where a film that grows is crowded and rough. Energies are electronic, with no zero-point energy unless they say so. The slab is Al48Cu24, with its lowest 30 atoms held, in a cell of 1.41 nm² by 25 Å, with a dipole correction. Its k-mesh is 2×2 shifted for structures and 3×3 shifted for energies, which are extrapolated from a Gaussian smearing of 0.2 eV. Each energy had a search for lower electronic states. rev-vdW-DF2's also tested for a magnet, and the other methods have spin only where it found one. Free molecules and solids were relaxed in rev-vdW-DF2 too, in cells and meshes of their own, and each method has one cutoff for them and the slab. Atoms count as bonded within 1.22 times the sum of their covalent radii plus 0.1 Å, and hollows of different stacking aren't told apart. Wavenumbers are with the slab held still, so by the reduced mass the stretch of a bond to one of its atoms is too low, by up to about half where that atom is much the lighter.", "search": "The learned potential PET-MAD relaxed 112 starts, which were made by docking it at random sites. It then tried 96 changes to the lowest. Another learned potential relaxed 144 more starts. DFT relaxed 5 of the proposed structures.", "known_errors": ["Against 9 binding energies of H, O and small molecules on Ru, Rh and Ir, derived from measurements, the mean absolute error was 0.33 eV (29% of the mean size) in rev-vdW-DF2, 0.49 (43%) in r²SCAN+rVV10, 0.33 (29%) in optB88-vdW and 0.29 (25%) in RPBE. In rev-vdW-DF2, all of them were too strong. RPBE's error is mostly that of NH₃ and two alkanes, which it binds too weakly or not at all. In rev-vdW-DF2, 7 differences between them of over 0.2 eV (0.61 on average) were 25% off, and 100% had the right sign. So rev-vdW-DF2 missed our pass mark (0.2 eV and 25%, with differences under 50% off and 85% right in sign). Trends between faces are barely tested. No measured case had a halogen, a precursor or a large ligand, or was on Mo or a compound.", "A random 75 early fragments were searched again, about three times as hard and from another seed. In rev-vdW-DF2 that found a state over 0.1 eV lower (3% of a mean formation energy) in 6 of them, by at most 0.8 eV. The larger ones among them had had about 50 to 65 starts on PET-MAD, where later ones have 112."], "formation_energy_eV": {"reaction": "5 CH4(g) + NH3(g) → CH3C(CH2)NCCH3* + 7.5 H2(g)", "rev-vdW-DF2": 4.87, "r²SCAN+rVV10": 5.34, "optB88-vdW": 4.76, "RPBE": 6.79, "range": "2.03 eV, 37% of their mean size (0.58 eV without RPBE)", "signs": "agree"}, "in_rev-vdW-DF2": {"bonded": "C to 1 Al; N to 1 Al; C to 1 Al and 1 Cu", "bonds_to_the_slab_Å": {"C1–Al(s)": [2.1], "N9–Al(s)": [1.96], "C10–Cu(s)": [2.02], "C10–Al(s)": [2.04]}, "own_bonds_Å": {"C1–C4": 1.47, "C4–C5": 1.5, "C4–N9": 1.33, "N9–C10": 1.44, "C10–C11": 1.52}, "bader_charge_e": -1.74, "bader_charges_e": {"C1": -0.56, "C4": 0.54, "C5": 0.01, "N9": -1.4, "C10": -0.46, "C11": 0.03}, "work_function_eV": {"clean": 4.6, "with_it": 4.01}, "d_band_centre_of_the_bonded_atoms_when_clean_eV": -3.3, "largest_move_of_a_slab_atom_Å": 0.33, "poses_and_their_eV_above_it_on_the_structures_mesh": [["C to 1 Al; N to 1 Al; C to 1 Al and 1 Cu", 0.0], ["N to 1 Al; C to 1 Al and 1 Cu", 0.03], ["C to 1 Cu; N to 1 Al; C to 1 Al and 1 Cu", 0.14], ["C to 1 Al; N to 1 Al; C to 1 Al and 1 Cu", 0.15], ["C to 1 Al; N to 1 Al; C to 1 Al and 1 Cu", 0.19]], "structure_Å": "C1 0.00 0.00 1.77; H2 -0.73 0.23 2.55; H3 0.16 -1.09 1.74; C4 1.25 0.76 1.94; C5 1.22 1.96 2.83; H6 1.75 2.80 2.36; H7 1.69 1.77 3.80; H8 0.18 2.26 3.02; N9 2.30 0.46 1.19; C10 3.61 1.05 1.26; C11 4.20 1.40 2.61; H12 4.08 0.56 3.31; H13 5.28 1.59 2.51; H14 3.77 2.30 3.08; Al(s) -0.95 0.53 -0.02; Al(s) 2.25 -0.40 -0.57; Cu(s) 3.51 2.37 -0.26; Al(s) 4.94 0.23 -0.06"}, "run_times": ["a search for a fragment's poses with the learned potential PET-MAD (86 atoms): 1,021 s on 16 vCPUs (Intel Xeon).", "relaxations with a learned potential, and not DFT (86 atoms): 25 s on one shared H100.", "rev-vdW-DF2 relaxation of a slab, 6 runs (72 to 86 atoms): 53 to 475 s each on 16 vCPUs (AMD EPYC, Intel Xeon).", "rev-vdW-DF2 single point on a slab, with a search for lower electronic states, 4 runs (72 to 86 atoms): 18 to 734 s each on 16 vCPUs (AMD EPYC, Intel Xeon).", "r²SCAN+rVV10 single point on a slab, with a search for lower electronic states, 2 runs (72 to 86 atoms): 322 to 478 s each on 16 vCPUs (Intel Xeon).", "optB88-vdW single point on a slab, with a search for lower electronic states, 2 runs (72 to 86 atoms): 32 to 77 s each on 16 vCPUs (AMD EPYC, Intel Xeon).", "RPBE single point on a slab, with a search for lower electronic states, 2 runs (72 to 86 atoms): 27 to 44 s each on 16 vCPUs (AMD EPYC).", "rev-vdW-DF2 force constants of an adsorbate by finite differences in the DFT code, 3 runs (86 atoms): 535 to 796 s each on 16 vCPUs (AMD EPYC, Intel Xeon)."]}